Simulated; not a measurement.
{"formula": "Na2Mg3(SO4)3(OH)2·4H2O", "space_group": "Cmc2_1", "property": "band gap", "method": {"name": "HSE06, without phonons or spin–orbit coupling, but for the values that name the coupling", "program": "dft"}, "notes": ["HSE06's band edges were sought on its k-mesh, at points where the ground state's bands lie at or near their edges, and where its own levels pointed to a narrower gap. So a place that symmetry doesn't fix is usually taken from those bands, and is only rough.", "Coordinates of k are in the reciprocal axes of the conventional cell."], "caution": "The crystal's structure or ground state is in some doubt; see the notes after the results.", "values": {"band_gap_eV": 6.98, "gap_type": "indirect", "valence_top_at": "near k = (0, 0.4, 0)", "conduction_bottom_at": "Γ", "least_direct_gap_eV": 7.01, "least_direct_gap_at": "Γ", "band_gap_with_spin_orbit_eV": 6.97}, "structure": {"cell": {"a": 20.384, "b": 7.267, "c": 9.848}, "sites": [["Na", "8b", 0.2826, 0.2183, 0.0443], ["Mg", "4a", 0, 0.2034, 0.2249], ["Mg", "8b", 0.0756, 0.4549, 0.5081], ["H", "4a", 0, 0.1917, 0.4705], ["H", "4a", 0, 0.4606, 0.7185], ["H", "8b", 0.0947, 0.0977, 0.6287], ["H", "8b", 0.1579, 0.1028, 0.9471], ["H", "8b", 0.1003, 0.2608, 0.7261], ["H", "8b", 0.206, -0.0112, 0.859], ["S", "4a", 0, 0.1848, 0.904], ["S", "8b", 0.1545, 0.2976, 0.2334], ["O", "4a", 0, 0.0651, 0.7855], ["O", "4a", 0, 0.076, 0.0302], ["O", "4a", 0, 0.3058, 0.4195], ["O", "4a", 0, 0.4609, 0.1396], ["O", "8b", 0.0594, 0.3044, 0.898], ["O", "8b", 0.1006, 0.1631, 0.2147], ["O", "8b", 0.1073, 0.2265, 0.6315], ["O", "8b", 0.1534, 0.4314, 0.1195], ["O", "8b", 0.1454, 0.3949, 0.3648], ["O", "8b", 0.1986, 0.0353, 0.9507], ["O", "8b", 0.218, 0.2021, 0.2355]], "relaxed_in": "r²SCAN", "starting_structure": "a calculated one from the Materials Project"}, "ground_state": {"method": "r²SCAN", "program": "dft", "energy_above_hull_meV_per_atom": 9, "band_gap_eV": 5.79, "magnetic_order": "none"}, "notes_on_the_results": {"notes": ["The gap with spin–orbit coupling is HSE06's, less the 0.01 eV that the coupling takes from the gap in r²SCAN on this structure.", "The remaining notes are on the crystal's structure and ground state.", "The crystal's relaxation moved far from the starting structure."], "on_the_method": {"known_error": "In our tests on 19 crystals other than halides to which it gave over 6 eV, HSE06 missed the measured gap, mostly an edge of absorption, by 0.65 eV on average, and was usually too narrow."}}, "run_times": {"this_property": ["HSE06 single point with band energies (72 atoms, 10 k-points, bands at 5 k-points): 51 s on 32 vCPUs (AMD EPYC).", "r²SCAN+SOC single point with band energies (72 atoms, 24 k-points, with a search for the band edges over many further k-points): 6.4 min on 16 vCPUs (AMD EPYC).", "Together these used 2.2 vCPU-hours.", "Of these, the runs added for a study of the band edges with spin–orbit coupling (methods run: r²SCAN+SOC) used 1.7 vCPU-hours.", "A calculation may also rest on runs that weren't added for it."]}}